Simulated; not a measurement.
{"formula": "Sr3Au2Ga9", "space_group": "Immm", "property": "plasma frequency and Fermi velocity", "method": {"name": "r²SCAN", "program": "The DFT code and BoltzTraP2 26.3.1", "known_error": "In our tests on 28 metals, its plasma frequencies missed the measured ones by 13% in the median and were mostly too high, most of all in the magnets Fe and FeSn, at 1.7 and 2.6 times the measured."}, "notes": ["BoltzTraP2 interpolated the bands from 2236 irreducible k-points. The sums over the Fermi surface are at 300 K, without spin–orbit coupling. The plasma frequency is Drude's, unscreened. All electrons are taken to have one mean free path λ, which isn't calculated. Correlations that make electrons heavier are left out."], "values": {"plasma_frequency_eV": 4.05, "rms_fermi_velocity_1e5_m_per_s": 6.63, "resistivity_times_mean_free_path_1e-16_ohm_m2": 21.0, "lowest_plasma_frequency_eV": 3.76, "highest_plasma_frequency_eV": 4.54, "resistivity_times_mean_free_path_along_best_axis_1e-16_ohm_m2": 16.8, "resistivity_times_mean_free_path_along_worst_axis_1e-16_ohm_m2": 25.1}, "structure": {"cell": {"a": 4.433, "b": 10.042, "c": 13.071}, "sites": [["Sr", "2a", 0, 0, 0], ["Sr", "4i", 0, 0, 0.3135], ["Au", "4h", 0, 0.2203, 0.5], ["Ga", "2d", 0.5, 0, 0.5], ["Ga", "8l", 0, 0.2749, 0.1402], ["Ga", "8l", 0, 0.3693, 0.3339]], "relaxed_in": "r²SCAN", "starting_structure": "a calculated one from the Alexandria database"}, "ground_state": {"method": "r²SCAN", "program": "dft", "energy_above_hull_meV_per_atom": 92, "magnetic_order": "none"}, "notes_on_the_results": {"notes": ["The plasma frequency is 4.54 eV along a, 3.79 along b and 3.76 along c, with a root mean square of 4.05. On their own k-mesh, these sums have 0.30 states per eV and atom at the Fermi level.", "The resistivity times λ is 16.8 × 10⁻¹⁶ Ω m² along a, 22.9 along b and 25.1 along c, with a harmonic mean of 21.0."]}, "run_times": {"this_property": ["r²SCAN single point with band energies, 10 runs (14 atoms, 160 k-points): from 15 s (bands at 54 k-points) to 80 s (bands at 320 k-points) on 16 vCPUs (Intel Xeon), summing to 7.8 min.", "BoltzTraP2, band interpolation and Boltzmann transport, 5 runs (14 atoms, 6 bands): from 3 s (54 irreducible k-points) to 29 s (2,236 irreducible k-points) on 4 vCPUs (AMD EPYC), summing to 46 s.", "Together these used 2.1 vCPU-hours."]}}